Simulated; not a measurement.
{"formula": "Bi2Ru2O7", "space_group": "Fd-3m", "property": "a calculation that gave no result", "of": {"calculation": "a search for hops in a learned potential", "settings": {"ion": "O", "by": "interstitial"}}, "method": {"name": "a search for hops in a learned potential, for the crystal as relaxed in r²SCAN", "program": "UPET 0.3.1, and the DFT code"}, "notes": ["The remaining notes are on the crystal's structure and ground state.", "Without a U, r²SCAN can turn an insulating oxide or halide with moments into a metal.", "The magnetic orders were compared without spin–orbit coupling, which is strong on Ru, and can change which is lowest.", "r²SCAN can give a metal moments that are too large, or that the real one lacks, and can choose the wrong order."], "caution": "The crystal's structure or ground state is in some doubt; see the notes after the results.", "structure": {"origin_choice": 2, "cell": {"a": 10.333}, "sites": [["Bi", "16c", 0, 0, 0], ["Ru", "16d", 0.5, 0.5, 0.5], ["O", "8a", 0.125, 0.125, 0.125], ["O", "48f", 0.4221, 0.125, 0.125]], "relaxed_in": "r²SCAN", "starting_structure": "a calculated one from the Materials Project"}, "ground_state": {"method": "r²SCAN", "program": "dft", "energy_above_hull_meV_per_atom": 8, "magnetic_order": "antiferromagnetic"}, "notes_on_the_results": {"notes": ["No barrier is given for interstitial O, since the search in the learned potential failed to reach the saddle of a hop that may decide the barrier. So DFT had no sound path to calculate. The search ran in the learned potential PET-OMat, in a supercell of 88 atoms that repeats every 10.3 Å, with the crystal's lattice held. The interstitial and its saddles were then relaxed again in a cell of 176 atoms (14.6 Å), whose energies are given. The interstitial can rest in several forms. Form A is at (0.04, 0.04, 0.24), with 3 Bi at 2.21 to 2.25 Å and 3 Ru at 2.79 to 3.12 Å. Form B, which is as low, is a pair of O atoms 2.41 Å apart that share one O1 site. Form C, which is 0.46 eV higher, is at (0.07, 0.18, 0.57), with 3 Ru at 2.06 Å and 3 O at 2.10 Å. Form D, which is 0.68 eV higher, is at (0.11, 0.11, 0.32), with 1 O at 1.42 Å. Energies are counted from the interstitial's lowest form. The interstitial's lowest hops are one from form A to form B, of 0.76 Å, with its saddle at 0.10 eV; one from form B to form B, in which 2 atoms move, but not in step, by 1.17 and 1.17 Å, at 0.10 eV; one from form B to form B, of 0.85 Å, at 0.17 eV; one from form C to form C, of 1.71 Å along ⟨110⟩, at 0.62 eV; one from form A to form C, of 1.74 Å, at 0.85 eV. Of 14 candidate hops, 5 were followed to a saddle. As the potential relaxes them, without DFT, the hops that it followed to a saddle cross the crystal in all three directions at 0.85 eV, which is at best an upper limit. That figure doesn't count as a value. As the potential relaxes it, a form of the interstitial has equivalent places 0.5 Å apart, which the search counts as one. No saddle was sought for the step between them, so if the path needs that step, the barrier may be higher. Halfway along, and roughly relaxed by the potential in the smaller cell, one hop whose saddle wasn't reached lies at 0.72 eV. The search broke down there, so that is no result. Its band had its highest image at 45.13 eV when given up, which is no result either. Every barrier, place, length and energy here, but the perfect crystal's, comes from structures that the learned potential relaxed and DFT didn't. Fixed settings of the search for hops, unless a run says otherwise: BFGS relaxes the defect's forms to 0.015 eV/Å or for 150 steps, whichever comes first. Each hop is first relaxed halfway along, in up to 5 of the roomiest ways past the atoms in between. Only hops that may bear on a barrier, and a few more, get a band, by one of those ways. Another way gets one only if its middle lies below that band's top, so a lower way can be missed. A band starts with 5 to 9 images between its ends, and has springs of 1 eV/Å² and the improved tangent. FIRE moves it to 0.3 eV/Å or for 25 steps, and then, with its top image climbing and looser limits for the others, to 0.04 eV/Å or for 80 steps. A band that passes a resting place is split there. A top image that hasn't settled is then moved on its own, by BFGS. A hop is given up if its ends relax to other places, if over 0.12 eV/Å is left on its top image, or if an atom jumps over 2.2 Å between images. In a larger cell BFGS relaxes each form and saddle to 0.01 eV/Å or for 110 steps, with a saddle kept from moving along its band. Any band still running 120 minutes into the search is stopped, and so is any relaxation at 180 minutes. Within one search, any second potential only recalculates the energies, with no atom moved, and its figures aren't given here.", "The remaining notes are on the crystal's structure and ground state.", "One compound that might be among its lowest competing phases, Bi₁₅Ru₁₆O₅₅ (from the Materials Project, space group Cm, with 172 atoms in its primitive cell), went uncalculated, so the energy above the hull may be too low.", "In its magnetic order, a distortion shifts atoms by up to 0.01 Å, which is averaged out in the structure that is given."]}, "run_times": {"this_calculation": ["The learned potential PET-OMat, relaxations and nudged elastic bands for an interstitial's hops, then single points of the smaller cell in MACE-MPA-0 (89 atoms, at least 5 paths, minima and saddles relaxed again with 177 atoms): 11 min on 16 vCPUs (AMD EPYC)."]}}